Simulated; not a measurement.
{"series": "recombinative desorption, as the cover of the other sites changes (reaction: H* + H* → H₂(g); crystal: Si; face: (001)-2×1; top layers: with its top layer of Ge; at neighbouring atoms of two dimers in one row (Ge–H and Ge–H))", "what_changes": "the cover of the other sites", "about": "These values are gathered from the members' own records, and the series may have further members that aren't given here. A pair of members is compared in the methods that have both. The methods disagree on it if two put it in opposite orders, each by more than any stated margin, and it's otherwise too close to tell if one is within that margin. Signs are counted likewise. A percentage is null where the mean size is within the margin. Agreement between methods doesn't show that they're right.", "quantities": [{"quantity": "the barrier from the lowest earlier minimum on the surface to the saddle, in eV", "methods_and_checks": ["Plane-wave PAW DFT on slabs in the DFT code, with no zero-point terms. A learned potential proposed the structures, r²SCAN+rVV10 converged them, and any other method is a single point on those. This sort of step missed our check against measurements. Against 6 measured barriers to the desorption of H₂ from Si, Ge and diamond, and of HCl and HBr from Ge, with zero-point terms added and the lowest of our mechanisms for each, r²SCAN+rVV10 was off by 0.33 eV on average (15% of their mean size), and too high in 4. On the same structures the error was 0.34 eV (15%) in HSE06-D3(BJ), 0.43 eV (19%) in rev-vdW-DF2, 0.49 eV (21%) in RPBE. Of 8 differences over 0.3 eV between those cases, r²SCAN+rVV10 had the right sign in 8, and was off by 0.63 eV (39%) on average. Most of the references rest on desorption peaks with an assumed prefactor, and are uncertain by about 15%. The largest misses, on diamond, are each for one mechanism. RPBE has no dispersion term, so can put a state that dispersion binds, as it does a large adsorbed molecule, far too high. The methods' agreement is therefore also counted without it."], "members": [{"member": "H", "r²SCAN+rVV10": 1.7, "HSE06-D3(BJ)": 1.73, "rev-vdW-DF2": 1.36, "RPBE": 1.41}, {"member": "none", "note": "Its own record lists a doubt.", "r²SCAN+rVV10": 1.5, "HSE06-D3(BJ)": 1.57, "rev-vdW-DF2": 1.28, "RPBE": 1.32}], "agreement": {"margin": 0.03, "all methods but RPBE": {"on_each_member's_sign": {"agree": 2, "disagree": 0}, "on_each_pair's_order": {"agree": 1, "disagree": 0}}, "all methods": {"on_each_member's_sign": {"agree": 2, "disagree": 0}, "on_each_pair's_order": {"agree": 1, "disagree": 0}}, "HSE06-D3(BJ) against r²SCAN+rVV10": {"on_each_member's_sign": {"agree": 2, "disagree": 0}, "on_each_pair's_order": {"agree": 1, "disagree": 0}, "mean_difference": 0.05, "mean_absolute_difference_as_percent_of_the_mean_size": 3.1, "mean_absolute_difference_in_changes_between_members_as_percent_of_their_mean_size": 20.0}, "rev-vdW-DF2 against r²SCAN+rVV10": {"on_each_member's_sign": {"agree": 2, "disagree": 0}, "on_each_pair's_order": {"agree": 1, "disagree": 0}, "mean_difference": -0.28, "mean_absolute_difference_as_percent_of_the_mean_size": 17.5, "mean_absolute_difference_in_changes_between_members_as_percent_of_their_mean_size": 60.0}, "RPBE against r²SCAN+rVV10": {"on_each_member's_sign": {"agree": 2, "disagree": 0}, "on_each_pair's_order": {"agree": 1, "disagree": 0}, "mean_difference": -0.235, "mean_absolute_difference_as_percent_of_the_mean_size": 14.7, "mean_absolute_difference_in_changes_between_members_as_percent_of_their_mean_size": 55.0}}}, {"quantity": "the largest rise on the whole way from the reactants to the products, any desorption included, in eV", "methods_and_checks": ["Plane-wave PAW DFT on slabs in the DFT code, with no zero-point terms. A learned potential proposed the structures, r²SCAN+rVV10 converged them, and any other method is a single point on those. This sort of step missed our check against measurements. Against 6 measured barriers to the desorption of H₂ from Si, Ge and diamond, and of HCl and HBr from Ge, with zero-point terms added and the lowest of our mechanisms for each, r²SCAN+rVV10 was off by 0.33 eV on average (15% of their mean size), and too high in 4. On the same structures the error was 0.34 eV (15%) in HSE06-D3(BJ), 0.43 eV (19%) in rev-vdW-DF2, 0.49 eV (21%) in RPBE. Of 8 differences over 0.3 eV between those cases, r²SCAN+rVV10 had the right sign in 8, and was off by 0.63 eV (39%) on average. Most of the references rest on desorption peaks with an assumed prefactor, and are uncertain by about 15%. The largest misses, on diamond, are each for one mechanism. RPBE has no dispersion term, so can put a state that dispersion binds, as it does a large adsorbed molecule, far too high. The methods' agreement is therefore also counted without it."], "members": [{"member": "H", "r²SCAN+rVV10": 1.73, "HSE06-D3(BJ)": 1.78, "rev-vdW-DF2": 1.53, "RPBE": 1.41}, {"member": "none", "note": "Its own record lists a doubt.", "r²SCAN+rVV10": 1.5, "HSE06-D3(BJ)": 1.57, "rev-vdW-DF2": 1.28, "RPBE": 1.32}], "agreement": {"margin": 0.03, "all methods but RPBE": {"on_each_member's_sign": {"agree": 2, "disagree": 0}, "on_each_pair's_order": {"agree": 1, "disagree": 0}}, "all methods": {"on_each_member's_sign": {"agree": 2, "disagree": 0}, "on_each_pair's_order": {"agree": 1, "disagree": 0}}, "HSE06-D3(BJ) against r²SCAN+rVV10": {"on_each_member's_sign": {"agree": 2, "disagree": 0}, "on_each_pair's_order": {"agree": 1, "disagree": 0}, "mean_difference": 0.06, "mean_absolute_difference_as_percent_of_the_mean_size": 3.7, "mean_absolute_difference_in_changes_between_members_as_percent_of_their_mean_size": 8.7}, "rev-vdW-DF2 against r²SCAN+rVV10": {"on_each_member's_sign": {"agree": 2, "disagree": 0}, "on_each_pair's_order": {"agree": 1, "disagree": 0}, "mean_difference": -0.21, "mean_absolute_difference_as_percent_of_the_mean_size": 13.0, "mean_absolute_difference_in_changes_between_members_as_percent_of_their_mean_size": 8.7}, "RPBE against r²SCAN+rVV10": {"on_each_member's_sign": {"agree": 2, "disagree": 0}, "on_each_pair's_order": {"agree": 1, "disagree": 0}, "mean_difference": -0.25, "mean_absolute_difference_as_percent_of_the_mean_size": 15.5, "mean_absolute_difference_in_changes_between_members_as_percent_of_their_mean_size": 60.9}}}, {"quantity": "the reaction energy, in eV", "methods_and_checks": ["Plane-wave PAW DFT on slabs in the DFT code, with no zero-point terms. A learned potential proposed the structures, r²SCAN+rVV10 converged them, and any other method is a single point on those. This sort of step missed our check against measurements. Against 6 measured barriers to the desorption of H₂ from Si, Ge and diamond, and of HCl and HBr from Ge, with zero-point terms added and the lowest of our mechanisms for each, r²SCAN+rVV10 was off by 0.33 eV on average (15% of their mean size), and too high in 4. On the same structures the error was 0.34 eV (15%) in HSE06-D3(BJ), 0.43 eV (19%) in rev-vdW-DF2, 0.49 eV (21%) in RPBE. Of 8 differences over 0.3 eV between those cases, r²SCAN+rVV10 had the right sign in 8, and was off by 0.63 eV (39%) on average. Most of the references rest on desorption peaks with an assumed prefactor, and are uncertain by about 15%. The largest misses, on diamond, are each for one mechanism. RPBE has no dispersion term, so can put a state that dispersion binds, as it does a large adsorbed molecule, far too high. The methods' agreement is therefore also counted without it."], "members": [{"member": "H", "r²SCAN+rVV10": 1.73, "HSE06-D3(BJ)": 1.78, "rev-vdW-DF2": 1.53, "RPBE": 1.39}, {"member": "none", "note": "Its own record lists a doubt.", "r²SCAN+rVV10": 0.99, "HSE06-D3(BJ)": 0.91, "rev-vdW-DF2": 0.49, "RPBE": 0.31}], "agreement": {"margin": 0.03, "all methods but RPBE": {"on_each_member's_sign": {"agree": 2, "disagree": 0}, "on_each_pair's_order": {"agree": 1, "disagree": 0}}, "all methods": {"on_each_member's_sign": {"agree": 2, "disagree": 0}, "on_each_pair's_order": {"agree": 1, "disagree": 0}}, "HSE06-D3(BJ) against r²SCAN+rVV10": {"on_each_member's_sign": {"agree": 2, "disagree": 0}, "on_each_pair's_order": {"agree": 1, "disagree": 0}, "mean_difference": -0.015, "mean_absolute_difference_as_percent_of_the_mean_size": 4.8, "mean_absolute_difference_in_changes_between_members_as_percent_of_their_mean_size": 17.6}, "rev-vdW-DF2 against r²SCAN+rVV10": {"on_each_member's_sign": {"agree": 2, "disagree": 0}, "on_each_pair's_order": {"agree": 1, "disagree": 0}, "mean_difference": -0.35, "mean_absolute_difference_as_percent_of_the_mean_size": 25.7, "mean_absolute_difference_in_changes_between_members_as_percent_of_their_mean_size": 40.5}, "RPBE against r²SCAN+rVV10": {"on_each_member's_sign": {"agree": 2, "disagree": 0}, "on_each_pair's_order": {"agree": 1, "disagree": 0}, "mean_difference": -0.51, "mean_absolute_difference_as_percent_of_the_mean_size": 37.5, "mean_absolute_difference_in_changes_between_members_as_percent_of_their_mean_size": 45.9}}}]}